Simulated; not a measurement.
{"formula": "BaZn9Al4", "space_group": "I4/mcm", "property": "Bader charges", "method": {"name": "r²SCAN, with Bader's analysis of the density", "program": "our DFT code", "known_error": "In our tests on over 100 crystals, our DFT code's and VASP's mean charges of an element differed by 0.01 e in the median, and by about 0.3 e at most, in perchlorates, where our DFT code's match a calculation with all the electrons."}, "notes": ["Sites are numbered by element in the order of the structure's list, and are given only where an element's atoms differ by 0.05 e or more.", "A Bader charge is not an oxidation state: in a salt it's usually smaller, and in an alloy it also counts how the atoms share the space.", "Our own script averages the atoms' charges, and gives any maximum of the density on a bond between two like atoms of a non-metal or metalloid to those atoms.", "Electrons between the atoms, as in an electride, count as an atom's unless the density has a maximum there."], "values": {"mean_charges_e": {"Ba": 1.19, "Zn": -0.47, "Al": 0.75}, "charges_of_unlike_sites_e": {"Zn1": -0.65, "Zn2": -0.36, "Zn3": -0.52}, "mean_basin_volumes_Å3": {"Ba": 25.8, "Zn": 17.5, "Al": 13.7}}, "structure": {"cell": {"a": 8.812, "c": 12.27}, "sites": [["Ba", "4a", 0, 0, 0.25], ["Zn", "4d", 0, 0.5, 0], ["Zn", "16k", 0.0535, 0.201, 0], ["Zn", "16l", 0.1183, 0.6183, 0.3237], ["Al", "16l", 0.1788, 0.6788, 0.1199]], "relaxed_in": "r²SCAN", "starting_structure": "a calculated one from the Alexandria database"}, "ground_state": {"method": "r²SCAN", "program": "our DFT code", "energy_above_hull_meV_per_atom": 28, "magnetic_order": "none"}, "run_times": {"this_property": ["Our DFT code, r²SCAN single point with Bader charges (28 atoms, 192 k-points): 27 s on 16 vCPUs (AMD EPYC)."]}}